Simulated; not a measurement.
{"formula": "VSb2O5", "space_group": "C2/c", "property": "band gap", "method": {"name": "HSE06, without phonons or spin–orbit coupling, but for the values that name the coupling", "program": "dft", "known_error": "In our tests on seven magnetic oxides of Ti or V, HSE06's gap was 0.9 to 2.2 eV wider than the measured one."}, "notes": ["Whether the gap is direct is judged in the zone of the magnetic cell, which is twice as large as the crystal's primitive cell and folds its bands.", "Excitations within a partly filled d shell can absorb light far below this gap.", "That is with the moments along c, and is only an estimate, since a magnet's band edges may be other states in the two methods.", "The remaining notes are on the crystal's structure and ground state.", "r²SCAN+U can choose the wrong magnetic order, or give one to a crystal that really has none.", "A U can give moments to a compound with one d electron that really has none, as it does the metal SrVO₃, and VO₂, whose ions really pair."], "structure": {"cell": {"a": 18.068, "b": 4.887, "c": 5.511, "beta": 95.34}, "sites": [["V", "4e", 0, 0.1297, 0.25], ["Sb", "8f", 0.161, 0.2182, 0.6516], ["O", "4e", 0, 0.4563, 0.25], ["O", "8f", 0.0708, 0.0006, 0.0239], ["O", "8f", 0.2055, 0.09, 0.3528]], "relaxed_in": "r²SCAN+U (U = 1 eV on V)", "starting_structure": "a measured one from the Crystallography Open Database"}, "values": {"band_gap_eV": 3.56, "gap_type": "indirect", "least_direct_gap_eV": 3.64, "band_gap_with_spin_orbit_eV": 3.54, "sizes_of_the_largest_moments_within_atomic_spheres_μB": {"V": 0.69, "O": 0.1}}, "ground_state": {"method": "r²SCAN+U", "program": "dft", "energy_above_hull_meV_per_atom": 15, "band_gap_eV": 2.35, "band_gap_with_spin_orbit_eV": 2.33, "magnetic_order": "antiferromagnetic"}, "notes_on_the_results": {"notes": ["The gap with spin–orbit coupling is HSE06's, less the 0.02 eV that the coupling takes from the gap in r²SCAN+U on this structure."]}, "run_times": {"this_property": ["HSE06 single point with band energies (32 atoms, 16 k-points, bands at 7 k-points, spin-polarised): 1.8 min on 16 vCPUs (AMD EPYC)."]}}